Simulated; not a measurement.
{"formula": "K5NpO6", "space_group": "C2/m", "property": "Mössbauer parameters", "of": {"nucleus": "237Np"}, "method": {"name": "r²SCAN", "program": "dft", "known_error": "In our tests its isomer shifts missed 6 measured ones by 6 mm/s on average, of a range of 92."}, "notes": ["The parameters are for atoms at rest. They are calculated with harder PAW data than usual. Velocities are for the γ ray of 59.54 keV. The coupling is eQVzz, for the ground level's tabulated quadrupole moment Q of +3886 mb (Stone, IAEA, INDC(NDS)-0833, 2021).", "The isomer shift is against NpAl₂, from the density at the nucleus by a straight line that is fitted to the measured shifts of 6 sites. So few sites, of which only one is in a metal, make the known error itself unsure. The one of Np(VI) was missed by 16 mm/s when it was left out of the fit. We haven't compared this nucleus's calculated couplings with measured ones.", "Spin–orbit coupling is left out, which can move the gradients at and beside Np. In our tests it moved some heavy elements' by next to nothing, and Bi's in Bi₂Se₃ by over half.", "Where the asymmetry is near 1, the signs and Vzz's axis say little.", "The remaining notes are on the crystal's structure and ground state.", "Where empty 5f levels set the gap, that in r²SCAN can be far narrower than a hybrid functional's, and we haven't tested it against measurement.", "With spin–orbit coupling a gap in r²SCAN is usually too narrow, so it needn't be nearer the real one than the gap without."], "values": {"sites": {"Np": {"isomer_shift_mm_per_s": -80, "quadrupole_coupling_mm_per_s": -13.93, "Vzz_1e21_V_per_m2": -7.12, "asymmetry": 0.88, "Vzz_axis": "at 76° to its shortest bond (to O)"}}}, "structure": {"cell": {"a": 6.505, "b": 11.114, "c": 6.352, "beta": 110.52}, "sites": [["K", "2a", 0, 0, 0], ["K", "4g", 0, 0.3294, 0], ["K", "4h", 0, 0.1659, 0.5], ["Np", "2d", 0, 0.5, 0.5], ["O", "4i", 0.3132, 0, 0.6952], ["O", "8j", 0.1953, 0.3707, 0.7014]], "relaxed_in": "r²SCAN", "starting_structure": "a calculated one from the Alexandria database"}, "ground_state": {"method": "r²SCAN", "program": "dft", "energy_above_hull_meV_per_atom": 0, "magnetic_order": "none"}, "run_times": {"this_property": ["r²SCAN single point with electric field gradients (12 atoms, 192 k-points, 800 eV cutoff): 27 s on 4 vCPUs (AMD EPYC)."]}}